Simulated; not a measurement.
{"formula": "CaMgP2O7", "space_group": "P-1", "property": "Seebeck coefficient against doping and temperature", "of": {"carriers": "electrons"}, "method": {"name": "Boltzmann equation at a constant relaxation time, on HSE06's bands with spin–orbit coupling, as our own script fitted them to its levels and r²SCAN's", "program": "The DFT code and BoltzTraP2 26.3.1", "known_error": "In our only tests with gaps over 1 eV in r²SCAN, on three oxides and TiCoSb, whose gaps reach 2.2 eV, it fell short of all 14 measured coefficients, typically by a third."}, "notes": ["BoltzTraP2 interpolated the bands from 183 k-points that symmetry leaves distinct, and misses further points near the edges by about 1 meV.", "Each mass is that of one parabolic band with as many electrons and the same conductivity or Seebeck coefficient.", "The values without an axis are for grains of all orientations side by side. In so low a symmetry the axes are the conductivity's principal ones, which are found anew at each doping and temperature.", "While one sign of carrier conducts, the coefficient depends on how the relaxation time changes with energy, and not on its length. The second set of values has scattering in proportion to the density of states, which in doped crystals missed measurements by more, nearly always falling short, and sometimes had the wrong sign.", "The highest power factor is sought among the dopings of 10¹⁷ to 10²¹ per cm³ that give the coefficient the carriers' own sign, and leave the Fermi level within 0.5 eV of the gap.", "Doping only moves the Fermi level in the static crystal's bands, which is crude at 10²¹ per cm³. Phonon drag and polarons are left out, and whether the crystal can be so doped or so heated isn't calculated.", "The remaining notes are on the crystal's structure and ground state.", "The gap in r²SCAN is typically 20 to 30% too narrow, by our tests."], "caution": "Some of these results are doubtful; see the notes after them.", "structure": {"cell": {"a": 6.437, "b": 6.531, "c": 6.622, "alpha": 66.14, "beta": 87.03, "gamma": 82.52}, "sites": [["Ca", "2i", 0.14, 0.2313, 0.3203], ["Mg", "2i", 0.3512, 0.4017, 0.7251], ["P", "2i", 0.142, 0.7307, 0.2493], ["P", "2i", 0.3709, 0.8615, 0.8276], ["O", "2i", 0.029, 0.3949, 0.7828], ["O", "2i", 0.066, 0.8838, 0.3631], ["O", "2i", 0.2195, 0.8947, 0.0169], ["O", "2i", 0.2716, 0.7066, 0.7534], ["O", "2i", 0.3283, 0.5542, 0.3646], ["O", "2i", 0.3743, 0.1023, 0.6575], ["O", "2i", 0.4158, 0.244, 0.063]], "relaxed_in": "r²SCAN", "starting_structure": "a guess, made by putting other elements into another crystal's structure, and relaxing or resizing it with learned potentials"}, "values": {"net_doping_per_cm3": [1e+18, 1e+19, 1e+20, 1e+21], "seebeck_coefficient_microvolt_per_K": {"300 K": [-403, -212, -68, null], "600 K": [-493, -298, -123, null], "900 K": [-546, -349, -164, null]}, "seebeck_coefficient_with_scattering_by_density_of_states_microvolt_per_K": {"300 K": [-353, -169, -46, null], "600 K": [-445, -251, -87, null], "900 K": [-496, -300, -121, null]}, "seebeck_coefficient_by_axis_microvolt_per_K": {"best conducting": {"300 K": [-403, -212, -69, null], "600 K": [-494, -298, -124, null], "900 K": [-546, -350, -165, null]}, "second": {"300 K": [-403, -212, -68, null], "600 K": [-493, -298, -123, null], "900 K": [-546, -349, -164, null]}, "third": {"300 K": [-402, -212, -68, null], "600 K": [-492, -297, -122, null], "900 K": [-544, -347, -163, null]}}, "conductivity_over_relaxation_time_1e18_per_ohm_m_s": {"300 K": [0.056, 0.56, 5.4, null], "600 K": [0.055, 0.55, 5.3, null], "900 K": [0.054, 0.53, 5.2, null]}, "conductivity_over_relaxation_time_by_axis_1e18_per_ohm_m_s": {"best conducting": {"300 K": [0.06, 0.6, 5.8, null], "600 K": [0.059, 0.59, 5.8, null], "900 K": [0.058, 0.57, 5.6, null]}, "second": {"300 K": [0.057, 0.56, 5.5, null], "600 K": [0.055, 0.55, 5.4, null], "900 K": [0.054, 0.54, 5.3, null]}, "third": {"300 K": [0.052, 0.52, 5.0, null], "600 K": [0.051, 0.51, 4.9, null], "900 K": [0.049, 0.49, 4.8, null]}}, "fermi_level_above_the_conduction_band_bottom_eV": {"300 K": [-0.06, 0.01, 0.15, null], "600 K": [-0.17, -0.04, 0.14, null], "900 K": [-0.3, -0.12, 0.11, null]}, "conductivity_mass_in_electron_masses": {"300 K": [0.5, 0.5, 0.52, null], "600 K": [0.51, 0.51, 0.53, null], "900 K": [0.53, 0.53, 0.54, null]}, "seebeck_mass_in_electron_masses": {"300 K": [0.49, 0.49, 0.51, null], "600 K": [0.5, 0.5, 0.5, null], "900 K": [0.5, 0.5, 0.5, null]}, "highest_power_factor_over_relaxation_time_1e10_W_per_m_K2_s": {"300 K": 2.9, "600 K": 8.1, "900 K": 14}, "doping_at_that_power_factor_per_cm3": {"300 K": 3e+19, "600 K": 8e+19, "900 K": 1e+20}, "seebeck_coefficient_at_that_power_factor_microvolt_per_K": {"300 K": -130, "600 K": -135, "900 K": -143}, "gap_of_these_bands_eV": 7.22}, "ground_state": {"method": "r²SCAN", "program": "dft", "energy_above_hull_meV_per_atom": 0, "magnetic_order": "none"}, "notes_on_the_results": {"notes": ["The bands are r²SCAN's, corrected by a fit to HSE06's own levels at 40 k-points. Near the edges the fit misses a point that is left out of it by about 1 meV, on average.", "The bands have a gap of 7.22 eV, against a gap of 6.10 eV in r²SCAN with spin–orbit coupling.", "Within 0.3 eV of their bottom, the conduction bands have minima at Γ (one valley).", "A null Seebeck coefficient at one doping is where the Fermi level would lie over 0.5 eV beyond the gap, which wasn't calculated."]}, "run_times": {"this_property": ["r²SCAN+SOC single point with band energies, 4 runs (22 atoms, 48 k-points): from 19 s (bands at 10 k-points) to 68 s (bands at 92 k-points) on 16 vCPUs (AMD EPYC), summing to 2.8 min.", "Gaussian-process model of a hybrid's correction to the bands, 3 runs: 1 to 2 s each on 4 vCPUs (Intel Xeon), summing to 5 s.", "HSE06+SOC single point with band energies, 2 runs (22 atoms, 18 k-points, light settings): 98 s (bands at 12 k-points) and 1.8 min (bands at 18 k-points) on 16 vCPUs (AMD EPYC).", "BoltzTraP2, band interpolation and Boltzmann transport (22 atoms, 9 bands, 183 irreducible k-points): 6 s on 4 vCPUs (Intel Xeon).", "BoltzTraP2, band interpolation and search for valleys (22 atoms, 9 bands, 183 irreducible k-points): 4 s on 4 vCPUs (Intel Xeon).", "Together these used 1.7 vCPU-hours."]}}